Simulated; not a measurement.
{"formula": "Cu3Ga7Se12", "space_group": "Cm", "property": "orbital make-up of the electronic states", "method": {"name": "r²SCAN, with Löwdin's projections of the states", "program": "our DFT code", "known_error": "In our tests on 61 crystals, our DFT code and VASP agreed within 0.05 eV on a centre and 1 point on a share nine times in ten, but another choice of orbitals often changes a share by 10 to 60% of itself, and typically moves a centre by 0.1 eV, or by 0.3 for an early metal's d and 0.7 for a metal's p."}, "notes": ["Our DFT code projects the states on free atoms' orbitals, made orthogonal by Löwdin's method, and our own script averages over energy, so counts and shares are approximate.", "A shell's centre is the mean energy of the middle 80% of its filled states, over all its element's atoms, and its marks are the means around their 10% and 90% points. Its count includes its share of the bonds, so a formally empty shell has one too.", "Energies are from the Fermi level, and states are counted down to −12 eV, or −17 for Ga 4s, Ga 4p and Se 4p. A shell may have gaps between its marks, so its centre is a mean and needn't be a level. Weight in a distant band can pull a mark far out, and the centre too.", "Densities of states are of both spins, and are converged to about 5%, except beside narrow peaks and in dips. Those at the Fermi level are averaged over about 0.1 eV, so beside a steep edge they take in its tail.", "The rest of the states lies in shells that aren't named, such as most elements' outer s, or in no orbital, as between the atoms. Most metals' empty p shells aren't projected on, so their neighbours' counts and shares take in part of that weight.", "These states are calculated without spin–orbit coupling, which would split Se 4p.", "The remaining notes are on the crystal's structure and ground state.", "r²SCAN puts Cu's and Ag's filled d levels too high, so such a compound's gap is typically 0.6 to 1.1 eV too narrow, and can close."], "structure": {"cell": {"a": 20.608, "b": 3.901, "c": 15.646, "beta": 124.74}, "sites": [["Cu", "2a", 0, 0, 0], ["Cu", "2a", 0.0026, 0, 0.258], ["Cu", "2a", 0.336, 0, 0.2593], ["Ga", "2a", 0.3256, 0, 0.7466], ["Ga", "2a", 0.3352, 0, 0.9888], ["Ga", "2a", 0.6622, 0, 0.4964], ["Ga", "2a", 0.6649, 0, 1.0006], ["Ga", "2a", 0.6736, 0, 0.2563], ["Ga", "2a", 0.9947, 0, 0.4927], ["Ga", "2a", 0.9982, 0, 0.7372], ["Se", "2a", 0.2457, 0, 0.8074], ["Se", "2a", 0.255, 0, 0.0669], ["Se", "2a", 0.2558, 0, 0.3232], ["Se", "2a", 0.2528, 0, 0.5575], ["Se", "2a", 0.5828, 0, 0.0636], ["Se", "2a", 0.5828, 0, 0.3099], ["Se", "2a", 0.5867, 0, 0.5698], ["Se", "2a", 0.5879, 0, 0.8115], ["Se", "2a", 0.9153, 0, 0.3094], ["Se", "2a", 0.915, 0, 0.558], ["Se", "2a", 0.9181, 0, 0.8111], ["Se", "2a", 0.9214, 0, 0.0689]], "relaxed_in": "r²SCAN", "starting_structure": "a calculated one from the Materials Project"}, "values": {"filled_shells": {"Cu 3d": {"electrons_per_atom": 9.8, "centre_eV": -2.37, "lower_mark_eV": -4.1, "upper_mark_eV": -1.2}, "Ga 4s": {"electrons_per_atom": 1.1, "centre_eV": -8.48, "lower_mark_eV": -14.8, "upper_mark_eV": -5.1}, "Ga 4p": {"electrons_per_atom": 1.7, "centre_eV": null, "lower_mark_eV": null, "upper_mark_eV": -2.9}, "Se 4p": {"electrons_per_atom": 4.5, "centre_eV": -4.21, "lower_mark_eV": -7.2, "upper_mark_eV": -1.7}}, "states_at_the_fermi_level_per_eV_per_atom": 0.018, "mean_states_per_eV_per_atom_in_ranges_from_the_fermi_level": {"−1.5 to 0 eV": 0.31, "−0.3 to 0 eV": 0.067, "0 to 0.3 eV": 0.013, "0 to 1.5 eV": 0.23}, "shares_at_the_fermi_level_percent": {"Se 4p": 50, "Cu 3d": 39, "Ga 4s": 4, "Ga 4p": 3, "the rest": 4}, "states_at_the_fermi_level_per_eV_per_atom_of_its_element": {"Cu 3d": 0.051, "Ga 4s": 0.002, "Ga 4p": 0.002, "Se 4p": 0.017}}, "ground_state": {"method": "r²SCAN", "program": "our DFT code", "energy_above_hull_meV_per_atom": 32, "magnetic_order": "none"}, "notes_on_the_results": {"notes": ["Part of Ga 4p lies far down, among the s bands, which pull its lower mark down to −14.6 eV, and can pull its centre too, which comes out at −6.90 eV, so neither is given as a value.", "Within 1.5 eV of the Fermi level the density of states, per eV and atom and averaged over about 0.1 eV, is highest (0.82) at −1.35 eV. Within 1.5 eV of the Fermi level it is lowest (0.012) at +0.10 eV."]}, "run_times": {"this_property": ["Our DFT code, r²SCAN single point with density of states (22 atoms, 9×9×9 k-mesh, 17×17×17 k-mesh for the density of states): 28 min on 16 vCPUs (AMD EPYC)."]}}